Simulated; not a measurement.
{"formula": "GaNbO4", "space_group": "C2/m", "property": "lattice thermal conductivity", "of": {"temperature_K": 300}, "method": {"name": "the phonons' Boltzmann equation with three-phonon, four-phonon and isotope scattering, and wave-like tunnelling between branches, on forces from r²SCAN", "program": "The DFT code, phono3py 4.13 and FourPhonon 1.3, with our own scripts for the force constants", "known_error": "In our test of r²SCAN near 300 K on 44 crystals that are bonded in three dimensions, it lay typically 13% above single crystals' measured values and 50% above polycrystals', and one in ten was off by a factor of 2."}, "notes": ["The conductivity is a mean over directions, for the perfect lattice as it is at 0 K, whether or not that survives to this temperature.", "The force constants were fitted to the forces in 118 randomly displaced supercells, with Born charges found by perturbation theory with r²SCAN.", "The strongest bonds set the cubic forces' share, which says little of a loosely held atom.", "The carriers' medians are weighted by the heat that each mode carries, and that of the free path needn't be the product of the other two. These medians follow whichever modes still carry the heat, so more scattering can raise them.", "Branches are counted from the lowest at each wavevector.", "The phonons' mesh has 910 wavevectors, and a listed mode's share of the heat is that of all its equivalent wavevectors together. The modes nearest Γ also stand for the longer waves that the mesh misses, so their shares, and those of the lowest frequencies, depend on the mesh.", "Tunnelling between branches is in the conductivity, and is left out of the shares of the heat and of the medians.", "Wavevectors q are in the reciprocal axes of the conventional cell.", "The remaining notes are on the crystal's structure and ground state.", "In a wide-gap oxide of Ti, V, Nb, Ta, Mo or W, the gap in r²SCAN is typically 0 to 15% below the measured edge of absorption, by our tests."], "structure": {"cell": {"a": 12.491, "b": 3.795, "c": 6.622, "beta": 107.9}, "sites": [["Ga", "4i", 0.1976, 0, 0.316], ["Nb", "4i", 0.1035, 0, 0.7323], ["O", "4i", 0.0543, 0, 0.3649], ["O", "4i", 0.1379, 0, 0.0162], ["O", "4i", 0.259, 0, 0.6454], ["O", "4i", 0.3622, 0, 0.2979]], "relaxed_in": "r²SCAN", "starting_structure": "a calculated one from the Materials Project"}, "values": {"conductivity_W_per_m_K": 9.3, "conductivity_by_axis_W_per_m_K": {"a": 7.7, "b": 11, "c": 8.7}, "principal_conductivities_W_per_m_K": [7.7, 9.0, 11], "isotopically_pure_conductivity_W_per_m_K": 9.3, "conductivity_in_100_nm_grains_W_per_m_K": 5.4, "conductivity_by_axis_within_one_100_nm_grain_W_per_m_K": {"a": 4.3, "b": 7.2, "c": 4.7}, "frequency_below_which_heat_is_carried_in_100_nm_grains_cm-1": {"50%": 102, "90%": 336}, "percent_of_heat_by_the_lowest_three_branches_in_100_nm_grains": 64, "lattice_thermal_diffusivity_mm2_per_s": 3.7, "isochoric_heat_capacity_MJ_per_m3_K": 2.48, "heat_carriers": {"median_free_path_nm": 55, "median_speed_km_per_s": 3.3, "median_lifetime_ps": 12, "percent_of_heat_capacity_that_carries_half_the_heat": 0.57}, "frequency_below_which_heat_is_carried_cm-1": {"50%": 64, "90%": 242}, "percent_of_heat_by_frequency_cm-1": {"0 to 50": 38, "50 to 100": 31, "100 to 150": 13, "150 to 200": 5, "200 to 250": 3, "250 to 300": 2, "300 to 350": 2, "350 to 400": 1, "over 400": 4}, "percent_of_heat_by_branch": {"1": 38, "2": 23, "3": 18, "4": 3, "5": 2, "6": 1, "7 to 36": 15}, "modes_that_carry_the_most_heat": [{"branch": 1, "at": "q = (1/5, 0, 0)", "equivalent_wavevectors": 2, "frequency_cm-1": 18, "speed_km_per_s": 3.2, "lifetime_ps": 550, "percent_of_heat": 5.5}, {"branch": 1, "at": "q = (0, 1/13, 0)", "equivalent_wavevectors": 2, "frequency_cm-1": 21, "speed_km_per_s": 3.2, "lifetime_ps": 300, "percent_of_heat": 4.1}, {"branch": 2, "at": "q = (0, 1/13, 0)", "equivalent_wavevectors": 2, "frequency_cm-1": 24, "speed_km_per_s": 3.7, "lifetime_ps": 180, "percent_of_heat": 3.4}, {"branch": 2, "at": "q = (0, 0, 1/7)", "equivalent_wavevectors": 2, "frequency_cm-1": 27, "speed_km_per_s": 3.4, "lifetime_ps": 180, "percent_of_heat": 3.0}, {"branch": 1, "at": "q = (1/5, 0, −1/7)", "equivalent_wavevectors": 2, "frequency_cm-1": 28, "speed_km_per_s": 3.5, "lifetime_ps": 180, "percent_of_heat": 2.9}, {"branch": 1, "at": "q = (0, 0, 1/7)", "equivalent_wavevectors": 2, "frequency_cm-1": 25, "speed_km_per_s": 3.2, "lifetime_ps": 160, "percent_of_heat": 2.4}, {"branch": 1, "at": "q = (0, 1/13, 1/7)", "equivalent_wavevectors": 4, "frequency_cm-1": 34, "speed_km_per_s": 3.4, "lifetime_ps": 91, "percent_of_heat": 2.4}, {"branch": 3, "at": "q = (1/5, 1/13, 0)", "equivalent_wavevectors": 4, "frequency_cm-1": 64, "speed_km_per_s": 7.0, "lifetime_ps": 15, "percent_of_heat": 1.6}], "heat_capacity_weighted_anharmonic_linewidth_percent_of_frequency": 2.3, "cubic_forces_at_classical_thermal_displacements_percent_of_harmonic": 13, "four_phonon_percent_of_heat_carrying_phonons_scattering": 5, "tunnelling_percent_of_conductivity": 6}, "ground_state": {"method": "r²SCAN", "program": "dft", "energy_above_hull_meV_per_atom": 0, "magnetic_order": "none"}, "notes_on_the_results": {"notes": ["The direction of the lowest principal value lies 8° from a.", "The conductivity would be 5% higher without four-phonon scattering, and unchanged in the relaxation-time approximation.", "Our own correction for the longest sound waves, which phono3py's mesh samples poorly, gives 15% of the conductivity.", "The grains' walls are taken to scatter every phonon. The conductivity in grains includes 0.54 W/(m K) of tunnelling, which was calculated again with the walls' scattering added to the modes' widths. The values by axis within one grain include tunnelling.", "Tunnelling isn't calculated again for the mean values without four-phonon scattering and with one isotope of each element, but is held at 0.54 W/(m K).", "By the fitted force constants, the lowest optical mode at Γ is 112 cm⁻¹, moving the atoms mostly along b, with 81% of its kinetic energy on Nb and 11% on O; and the lowest mode of the waves that double the cell, at the zone-boundary point q = (1, 0, 0), is 65 cm⁻¹, moving the atoms mostly along b, with 42% of its kinetic energy on Nb, 36% on Ga and 22% on O. A mode can be low because its atoms are heavy, so these shares needn't show which atom is held most loosely.", "A separate calculation of its harmonic spectrum, by frozen waves, found no imaginary mode at its own wavevectors."]}, "run_times": {"this_property": ["Drawing of randomly displaced supercells: 1 s on 4 vCPUs (AMD EPYC).", "r²SCAN single point, 92 runs: from 9 s (48 atoms, 4 k-points) to 30 s (60 atoms, 4 k-points) on 4 vCPUs (AMD EPYC), summing to 29 min.", "r²SCAN single point, 30 runs (60 atoms): from 9 s to 14 s (both of those: 8 k-points) on 16 vCPUs (AMD EPYC), summing to 5.6 min.", "r²SCAN DFPT permittivity and Born charges with their ground state (12 atoms, 72 k-points, further k-points of its own for the field's response): 10 s on 16 vCPUs (AMD EPYC).", "phono3py and FourPhonon, phonon Boltzmann transport with three-phonon scattering and randomly sampled four-phonon processes, after a fit of force constants to given forces (12 atoms, 910 three-phonon q-points): 7.6 min on 16 vCPUs (Intel Xeon).", "Together these used 5.5 vCPU-hours."]}}